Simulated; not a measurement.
{"formula": "RbTa3O6(TeO3)2", "space_group": "Pbcm", "property": "relaxed structure and formation energy", "method": {"name": "r²SCAN", "program": "dft", "known_error": "On oxides and halides in our tests, it missed measured formation enthalpies by 0.07 eV per atom and volumes by 1% on average. Its competing phases and elements may have used any of our builds. Put on one zero, their energies agreed within 0.13 meV per atom in nine of ten, but about one magnetic run in fifty ended in another state."}, "notes": ["A learned potential took the relaxation's first steps, and DFT finished it. No distortion of lower symmetry was looked for, except any that an order of spins or orbitals brings, so the crystal may be unstable against one.", "The values with spin–orbit coupling rest on a further run, with no atom moved. All the others leave it out.", "The hull is built from a list of measured and predicted phases of these elements, in the same method. Most of those were relaxed by a learned potential and then loosely by DFT, which in a few left the potential's cell as it was.", "In our tests the cohesive energies of 22 transition metals missed by 0.4 eV per atom on average, and a compound carries its elements' errors in proportion.", "A label such as Ta1 counts that element's sites, in the structure's order.", "The formation energy is relative to bcc Rb, bcc Ta, trigonal Te and O₂ molecules.", "Our list of phases has no other structure of this formula, so none was compared.", "In a wide-gap oxide of Ti, V, Nb, Ta, Mo or W, the gap in r²SCAN is typically 0 to 15% below the measured edge of absorption, by our tests."], "values": {"formation_energy_eV_per_atom": -2.406, "energy_above_hull_meV_per_atom": 0, "cohesive_energy_eV_per_atom": 5.92, "band_gap_eV": 3.4, "gap_is_direct": false, "least_direct_gap_eV": 3.5, "density_g_per_cm3": 6.83, "volume_Å3_per_atom": 14.53, "magnetic_order": "none", "formation_energy_with_spin_orbit_eV_per_atom": -2.397, "band_gap_with_spin_orbit_eV": 3.33, "least_direct_gap_with_spin_orbit_eV": 3.48, "dimensions_of_bonding": 3, "is_polar": false, "nearest_neighbours_Å": {"Ta–O": 1.85, "Te–O": 1.88, "Rb–O": 2.98}, "neighbours": {"Rb": "13 O at 2.98 to 3.40 Å", "Ta1 and Ta2": "6 O at 1.85 to 2.10 Å [TaO₆ octahedron, uneven bonds, angles 82 to 102°]", "Te": "3 O (2 at 1.88 and 1 at 1.89 Å) [TeO₃ trigonal pyramid]", "O1": "2 Ta at 1.94 Å (171° apart)", "O2 and O3": "2 Ta (1 at 1.85 to 1.86 and 1 at 2.09 to 2.10 Å) (174 to 175° apart) and 1 Rb at 3.39 to 3.40 Å", "O4": "1 Te at 1.88 Å and 1 Ta at 2.06 Å (Te–O–Ta 120°)", "O5": "2 Ta at 1.94 Å (163° apart) and 2 Rb at 3.14 and 3.18 Å", "O6": "1 Te at 1.89 Å, 1 Ta at 2.04 Å (Te–O–Ta 128°) and 1 Rb at 3.03 Å", "O7": "1 Te at 1.88 Å, 1 Ta at 2.07 Å (Te–O–Ta 134°) and 2 Rb at 2.98 and 3.04 Å"}, "shortest_distances_of_other_pairs_Å": {"Rb–Ta": 3.79, "Ta–Ta": 3.84, "Rb–Rb": 3.95}, "lowest_mixture_of_other_formulas": [{"formula": "RbTaTeO6", "space_group": "Imma", "share_of_atoms": 0.364, "formation_energy_eV_per_atom": -2.148, "structure_is_by_analogy": true}, {"formula": "Ta2O3(TeO3)2", "space_group": "P2_1/c", "share_of_atoms": 0.328, "formation_energy_eV_per_atom": -2.175, "structure_is_from": "the Materials Project"}, {"formula": "RbTa5O13", "space_group": "Pbcm", "share_of_atoms": 0.288, "formation_energy_eV_per_atom": -3.065, "structure_is_by_analogy": true}, {"formula": "Te", "share_of_atoms": 0.02}], "energy_above_that_mixture_meV_per_atom": -28}, "structure": {"cell": {"a": 3.949, "b": 15.041, "c": 17.612}, "sites": [["Rb", "4d", 0.2149, 0.0749, 0.25], ["Ta", "4d", 0.2607, 0.7939, 0.25], ["Ta", "8e", 0.2543, 0.6505, 0.0695], ["Te", "8e", 0.3754, 0.0869, 0.5971], ["O", "4c", 0.7054, 0.25, 0], ["O", "4d", 0.2105, 0.3007, 0.25], ["O", "8e", 0.2149, 0.1459, 0.0675], ["O", "8e", 0.2855, 0.5682, 0.5237], ["O", "8e", 0.293, 0.708, 0.1679], ["O", "8e", 0.2958, 0.6042, 0.6737], ["O", "8e", 0.2966, 0.5309, 0.127]], "relaxed_in": "r²SCAN", "before_relaxation": {"source": "a calculated one from the Materials Project", "space_group": "Pbcm", "cell": {"a": 3.99, "b": 15.215, "c": 17.765}, "sites": [["Rb", "4d", 0.2146, 0.0741, 0.25], ["Ta", "4d", 0.2575, 0.7938, 0.25], ["Ta", "8e", 0.2518, 0.6506, 0.0694], ["Te", "8e", 0.3769, 0.0865, 0.5969], ["O", "4c", 0.7054, 0.25, 0], ["O", "4d", 0.2117, 0.3015, 0.25], ["O", "8e", 0.2158, 0.146, 0.0673], ["O", "8e", 0.2823, 0.5682, 0.5236], ["O", "8e", 0.2893, 0.7081, 0.1678], ["O", "8e", 0.2945, 0.6043, 0.6737], ["O", "8e", 0.2966, 0.5313, 0.1267]]}}, "notes_on_the_results": {"notes": ["Through its 6 O, each Ta shares corners with 4 Ta (Ta–O–Ta 163 to 175°) and 2 Te. Through its 3 O, Te shares corners with 3 Ta. That count leaves out Rb.", "The relaxed crystal is itself among the listed phases, one from the Materials Project, and the Materials Project or the COD lists a sample in its space group.", "No moments survive from a start with parallel spins.", "The band gap is indirect, from the zone-boundary point k = (0.5, 0, 0) to a point near k = (0.1, 0, 0). The least direct gap lies at the zone-boundary point k = (0.5, 0, 0). Here k is in the reciprocal axes of the conventional cell."]}, "run_times": {"relaxation_and_ground_state": ["The learned potential PET-MAD, first guess at the structure, which DFT may not use (72 atoms): 20 s on 4 vCPUs (AMD EPYC).", "r²SCAN single point, 2 runs (72 atoms): 18 s (10 k-points, spin-polarised) and 22 s (60 k-points) on 16 vCPUs (AMD EPYC).", "r²SCAN single point (72 atoms, 6 k-points): 34 s on 4 vCPUs (Intel Xeon).", "r²SCAN relaxation (72 atoms, 10 k-points, 6 steps): 24 s on 16 vCPUs (AMD EPYC).", "r²SCAN single point with band energies, 3 runs (72 atoms, 10 k-points): from 18 s (bands at 17 k-points) to 59 s (bands at 31 k-points) on 16 vCPUs, summing to 2.1 min.", "r²SCAN+SOC single point with band energies (72 atoms, 6 k-points, bands at 14 k-points): 58 s on 16 vCPUs (AMD EPYC).", "Together these used 70 vCPU-minutes."]}}